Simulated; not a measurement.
{"formula": "Zr2InAl2", "space_group": "P4/mbm", "property": "plasma frequency and Fermi velocity", "method": {"name": "r²SCAN", "program": "The DFT code and BoltzTraP2 26.3.1", "known_error": "In our tests on 28 metals, its plasma frequencies missed the measured ones by 13% in the median and were mostly too high, most of all in the magnets Fe and FeSn, at 1.7 and 2.6 times the measured."}, "notes": ["BoltzTraP2 interpolated the bands from 672 irreducible k-points. The sums over the Fermi surface are at 300 K, without spin–orbit coupling. The plasma frequency is Drude's, unscreened. All electrons are taken to have one mean free path λ, which isn't calculated. Correlations that make electrons heavier are left out."], "values": {"plasma_frequency_eV": 2.86, "rms_fermi_velocity_1e5_m_per_s": 4.0, "resistivity_times_mean_free_path_1e-16_ohm_m2": 24.7, "lowest_plasma_frequency_eV": 2.66, "highest_plasma_frequency_eV": 3.22, "resistivity_times_mean_free_path_along_best_axis_1e-16_ohm_m2": 18.6, "resistivity_times_mean_free_path_along_worst_axis_1e-16_ohm_m2": 29.5}, "structure": {"cell": {"a": 7.025, "c": 4.039}, "sites": [["Zr", "4g", 0.1744, 0.6744, 0], ["In", "2b", 0, 0, 0.5], ["Al", "4h", 0.3751, 0.8751, 0.5]], "relaxed_in": "r²SCAN", "starting_structure": "a calculated one from the Alexandria database"}, "ground_state": {"method": "r²SCAN", "program": "dft", "energy_above_hull_meV_per_atom": 99, "magnetic_order": "none"}, "notes_on_the_results": {"notes": ["The plasma frequency is 2.66 eV in the ab plane and 3.22 along c, with a root mean square of 2.86. On their own k-mesh, these sums have 0.39 states per eV and atom at the Fermi level.", "The resistivity times λ is 29.5 × 10⁻¹⁶ Ω m² in the ab plane and 18.6 along c, with a harmonic mean of 24.7."]}, "run_times": {"this_property": ["r²SCAN single point with band energies (10 atoms, 216 k-points, bands at 48 k-points): 23 s on 4 vCPUs (Intel Xeon).", "r²SCAN single point with band energies, 6 runs (10 atoms, 216 k-points): from 12 s (bands at 115 k-points) to 20 s (bands at 672 k-points) on 16 vCPUs (Intel Xeon), summing to 87 s.", "BoltzTraP2, band interpolation and Boltzmann transport, 4 runs (10 atoms, 6 bands): from 2 s (48 irreducible k-points) to 5 s (672 irreducible k-points) on 4 vCPUs (AMD EPYC), summing to 13 s.", "Together these used 26 vCPU-minutes."]}}